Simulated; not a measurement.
{"formula": "Sc4RhGa3", "space_group": "Pmm2", "property": "electric field gradients and quadrupole couplings", "method": {"name": "r²SCAN", "program": "dft", "known_error": "In our tests on 74 crystals, 83 quadrupole couplings of various elements lay typically 10% from the measured ones, and within 25% four times in five, though small ones can be far off."}, "notes": ["The gradients are for atoms at rest. Vzz is the tensor's principal value of largest size. A coupling is the size of eQVzz/h, for the isotope's tabulated quadrupole moment Q (Stone, IAEA, INDC(NDS)-0833, 2021). A site's number counts its element's sites in the structure's order."], "caution": "Some of these results are doubtful; see the notes after them.", "values": {"sites": {"Sc1": {"Vzz_1e21_V_per_m2": -1.85, "asymmetry": 0.58, "isotope": "45Sc", "quadrupole_coupling_size_MHz": 9.85, "highest_NQR_line_MHz": 2.04}, "Sc2": {"Vzz_1e21_V_per_m2": 1.39, "asymmetry": 0.63, "isotope": "45Sc", "quadrupole_coupling_size_MHz": 7.37, "highest_NQR_line_MHz": 1.51}, "Sc3": {"Vzz_1e21_V_per_m2": -2.02, "asymmetry": 0.37, "isotope": "45Sc", "quadrupole_coupling_size_MHz": 10.7, "highest_NQR_line_MHz": 2.27}, "Sc4": {"Vzz_1e21_V_per_m2": 1.9, "asymmetry": 0.92, "isotope": "45Sc", "quadrupole_coupling_size_MHz": 10.1, "highest_NQR_line_MHz": 1.96}, "Rh": {"Vzz_1e21_V_per_m2": 4.87, "asymmetry": 0.66}, "Ga1": {"Vzz_1e21_V_per_m2": 8.56, "asymmetry": 0.09, "Vzz_axis": "along a", "isotope": "69Ga", "quadrupole_coupling_size_MHz": 35.4, "highest_NQR_line_MHz": 17.7}, "Ga2": {"Vzz_1e21_V_per_m2": 4.04, "asymmetry": 0.15, "Vzz_axis": "along a", "isotope": "69Ga", "quadrupole_coupling_size_MHz": 16.7, "highest_NQR_line_MHz": 8.38}, "Ga3": {"Vzz_1e21_V_per_m2": 4.25, "asymmetry": 0.64, "Vzz_axis": "along a", "isotope": "69Ga", "quadrupole_coupling_size_MHz": 17.6, "highest_NQR_line_MHz": 9.38}}}, "structure": {"cell": {"a": 3.463, "b": 4.212, "c": 10.426}, "sites": [["Sc", "1a", 0, 0, 0], ["Sc", "1b", 0, 0.5, 0.318], ["Sc", "1c", 0.5, 0, 0.5297], ["Sc", "1d", 0.5, 0.5, 0.8052], ["Rh", "1a", 0, 0, 0.7449], ["Ga", "1b", 0, 0.5, 0.5842], ["Ga", "1c", 0.5, 0, 0.2394], ["Ga", "1d", 0.5, 0.5, 0.0879]], "relaxed_in": "r²SCAN", "starting_structure": "a calculated one from the Alexandria database"}, "ground_state": {"method": "r²SCAN", "program": "dft", "energy_above_hull_meV_per_atom": 49, "magnetic_order": "none"}, "notes_on_the_results": {"notes": ["By Löwdin's projections, Ga1's p orbital along the axis of Vzz holds 0.80 electrons, and the two across it 1.00 each on average; Ga2's p orbital along the axis of Vzz holds 0.82 electrons, and the two across it 0.88 each on average; Ga3's p orbital along the axis of Vzz holds 0.83 electrons, and the two across it 0.88 each on average. These counts move charge from anions to cations, so they compare only between sites with like neighbours, and to about 0.03 electron. In our tests an imbalance of under 0.2 electron followed the gradient poorly.", "At Sc1, Sc2, Sc3, Sc4 and Rh, a coarser mesh of k-points may change the gradient by up to a quarter, or by 0.04 × 10²¹ V/m² where it is small.", "Where the asymmetry is near 1, Vzz's sign and axis say little.", "The remaining notes are on the crystal's structure and ground state.", "Another structure of this formula, one from Alexandria in space group P4/mmm, lies 17 meV per atom below the crystal."]}, "run_times": {"this_property": ["r²SCAN single point with electric field gradients, 2 runs (8 atoms): 20 s (1,152 k-points) and 38 s (2,652 k-points) on 16 vCPUs (AMD EPYC).", "r²SCAN single point (8 atoms, 560 k-points): 70 s on 4 vCPUs (Intel Xeon).", "Together these used 20 vCPU-minutes."]}}